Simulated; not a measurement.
{"formula": "KBiHgSe3", "space_group": "P2_1/m", "property": "relaxed structure and formation energy", "method": {"name": "r²SCAN+rVV10", "program": "dft"}, "notes": ["A learned potential took the relaxation's first steps, and DFT finished it. No distortion of lower symmetry was looked for, except any that an order of spins or orbitals brings, so the crystal may be unstable against one.", "The values with spin–orbit coupling rest on a further run, with no atom moved. All the others leave it out. In our tests on four compounds of Pb, formation energies lay 0.12 eV per atom below measured enthalpies on average without the coupling, and 0.03 below with it.", "The hull is built from a list of measured and predicted phases of these elements, in the same method. Most of those were relaxed by a learned potential and then loosely by DFT, which in a few left the potential's cell as it was.", "Without spin–orbit coupling, which lowers free atoms of Tl, Pb, Bi and Po, the cohesive energy is too high.", "A label such as Se1 counts that element's sites, in the structure's order.", "Our list of phases has no other structure of this formula, so none was compared.", "Without spin–orbit coupling, the gap in r²SCAN+rVV10 of a compound of Pb, Bi or Po can be far wider than the real one, as it is in PbTe and Bi₂Te₃.", "With spin–orbit coupling a gap in r²SCAN+rVV10 is usually too narrow, so it needn't be nearer the real one than the gap without."], "structure": {"cell": {"a": 8.828, "b": 4.286, "c": 9.883, "beta": 103.58}, "sites": [["K", "2e", 0.1973, 0.25, 0.2459], ["Bi", "2e", 0.6691, 0.25, 0.1275], ["Hg", "2e", 0.099, 0.25, 0.6138], ["Se", "2e", 0.1048, 0.25, 0.8828], ["Se", "2e", 0.5575, 0.25, 0.8448], ["Se", "2e", 0.7711, 0.25, 0.4771]], "relaxed_in": "r²SCAN+rVV10", "before_relaxation": {"source": "a calculated one from the Alexandria database", "space_group": "P2_1/m", "cell": {"a": 9.153, "b": 4.335, "c": 10.156, "beta": 103.73}, "sites": [["K", "2e", 0.1924, 0.25, 0.2374], ["Bi", "2e", 0.664, 0.25, 0.1292], ["Hg", "2e", 0.0982, 0.25, 0.6139], ["Se", "2e", 0.1164, 0.25, 0.8811], ["Se", "2e", 0.5599, 0.25, 0.8512], ["Se", "2e", 0.7793, 0.25, 0.4803]]}}, "values": {"formation_energy_eV_per_atom": -0.661, "energy_above_hull_meV_per_atom": 43, "cohesive_energy_eV_per_atom": 2.71, "band_gap_eV": 1.75, "gap_is_direct": false, "least_direct_gap_eV": 1.82, "density_g_per_cm3": 6.26, "volume_Å3_per_atom": 30.29, "magnetic_order": "none", "formation_energy_with_spin_orbit_eV_per_atom": -0.619, "band_gap_with_spin_orbit_eV": 1.19, "least_direct_gap_with_spin_orbit_eV": 1.25, "dimensions_of_bonding": 3, "is_polar": false, "nearest_neighbours_Å": {"Hg–Se": 2.65, "Bi–Se": 2.74, "K–Se": 3.32}, "neighbours": {"K": "7 Se at 3.32 to 3.49 Å", "Bi": "6 Se (5 at 2.74 to 2.99 and 1 at 3.36 Å)", "Hg": "4 Se (1 at 2.65, 2 at 2.68 and 1 at 2.89 Å) and 2 Hg at 3.30 Å [HgSe₄ tetrahedron, angles 104 to 115°]", "Se1": "1 Hg at 2.65 Å, 2 Bi at 2.95 Å and 3 K (2 at 3.43 and 1 at 3.49 Å)", "Se2": "3 Bi (1 at 2.74 and 2 at 2.99 Å) and 2 K at 3.32 Å", "Se3": "3 Hg (2 at 2.68 and 1 at 2.89 Å), 1 Bi at 3.36 Å and 2 K at 3.44 Å"}, "shortest_distances_of_other_pairs_Å": {"Bi–Hg": 3.59, "K–Hg": 3.88}, "lowest_mixture_of_other_formulas": [{"formula": "KBiSe2", "space_group": "R-3m", "share_of_atoms": 0.667, "formation_energy_eV_per_atom": -0.928}, {"formula": "HgSe", "space_group": "P3_221", "share_of_atoms": 0.333, "formation_energy_eV_per_atom": -0.254, "structure_is_from": "the Materials Project"}], "energy_above_that_mixture_meV_per_atom": 43}, "notes_on_the_results": {"notes": ["Through its 6 Se, Bi shares edges with 4 Bi and 2 Hg, and a corner with 1 Hg. Through its 4 Se, Hg shares edges with 2 Bi and 2 Hg, and corners with 1 Bi and 2 Hg (Hg–Se–Hg 106°). That count leaves out K.", "The formation energy is relative to bcc K, rhombohedral Bi, solid Hg and trigonal Se.", "The HgSe in the mixture lies 24 meV per atom below its usual form, which is in space group F-43m (COD 9000047).", "No moments survive from a start with parallel spins.", "The band gap is indirect, from a point near k = (0, 0.17, 0.44) to the zone-boundary point k = (0.5, 0, −0.5). The least direct gap lies at the zone-boundary point k = (0.5, 0, −0.5). Here k is in the reciprocal axes of the conventional cell."], "on_the_method": {"known_error": "On compounds with a large volume per atom in our tests, it missed measured formation enthalpies by 0.06 eV per atom and volumes by 1.7% on average. Its competing phases and elements may have used any of our builds. Put on one zero, their energies agreed within 0.13 meV per atom in nine of ten, but about one magnetic run in fifty ended in another state."}}, "run_times": {"relaxation_and_ground_state": ["The learned potential PET-MAD, first guess at the structure, which DFT may not use (12 atoms): 12 s on 4 vCPUs (AMD EPYC).", "r²SCAN+rVV10 single point, 2 runs (12 atoms): 9 s (18 k-points) and 24 s (24 k-points, spin-polarised) on 4 vCPUs (Intel Xeon).", "r²SCAN+rVV10 single point (12 atoms, 100 k-points): 11 s on 16 vCPUs (Intel Xeon).", "r²SCAN+rVV10 relaxation (12 atoms, 24 k-points, 9 steps): 14 s on 16 vCPUs (Intel Xeon).", "r²SCAN+rVV10 single point with band energies, 3 runs (12 atoms, 30 k-points): from 8 s (bands at 26 k-points) to 17 s (bands at 56 k-points) on 16 vCPUs (Intel Xeon), summing to 38 s.", "r²SCAN+rVV10+SOC single point with band energies, 2 runs (12 atoms, 18 k-points): 8 s (bands at 13 k-points) and 11 s (with a search for the band edges over many further k-points) on 16 vCPUs (AMD EPYC).", "Together these used 25 vCPU-minutes."]}}